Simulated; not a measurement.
{"formula": "Li6CrF12", "space_group": "R-3", "property": "band gap", "method": {"name": "HSE06, without phonons or spin–orbit coupling, but for the values that name the coupling", "program": "dft", "known_error": "In our tests on eight compounds of Cr, Fe, Co or Ni without moments, HSE06's gap was always wider than the measured one, by 0.5 to 2.3 eV, about as much as it lay above plain r²SCAN's."}, "notes": ["Coordinates of k are in the reciprocal axes of the conventional cell."], "structure": {"cell": {"a": 8.737, "c": 8.576}, "sites": [["Li", "18f", -0.0044, 0.221, 0.6098], ["Cr", "3a", 0, 0, 0], ["F", "18f", 0.0027, 0.1631, 0.8826], ["F", "18f", -0.0039, 0.2115, 0.382]], "relaxed_in": "r²SCAN", "starting_structure": "a calculated one from the Alexandria database"}, "values": {"band_gap_eV": 1.34, "gap_type": "indirect, but nearly direct", "valence_top_at": "Γ", "conduction_bottom_at": "zone-boundary point k = (0.5, 0, 0.5)", "least_direct_gap_eV": 1.36, "least_direct_gap_at": "Γ", "band_gap_with_spin_orbit_eV": 1.33}, "ground_state": {"method": "r²SCAN", "program": "dft", "energy_above_hull_meV_per_atom": 68, "band_gap_eV": 0.69, "magnetic_order": "none"}, "notes_on_the_results": {"notes": ["The gap with spin–orbit coupling is HSE06's, less the 0.01 eV that the coupling takes from the gap in r²SCAN on this structure."]}, "run_times": {"this_property": ["HSE06 single point with band energies (19 atoms, 100 k-points, bands at 2 k-points): 69 s on 16 vCPUs (Intel Xeon).", "r²SCAN+SOC single point with band energies (19 atoms, 100 k-points, with a search for the band edges over many further k-points): 33 s on 16 vCPUs (Intel Xeon).", "Together these used 27 vCPU-minutes.", "Of these, the runs added for a study of the band edges with spin–orbit coupling (methods run: r²SCAN+SOC) used 8.8 vCPU-minutes.", "A calculation may also rest on runs that weren't added for it."]}}